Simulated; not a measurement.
{"formula": "CoIrBi6", "space_group": "C2/m", "property": "plasma frequency and Fermi velocity", "method": {"name": "r²SCAN+rVV10", "program": "The DFT code and BoltzTraP2 26.3.1", "known_error": "In our tests on 28 metals, its plasma frequencies missed the measured ones by 13% in the median and were mostly too high, most of all in the magnets Fe and FeSn, at 1.7 and 2.6 times the measured."}, "notes": ["BoltzTraP2 interpolated the bands from 7952 irreducible k-points. The sums over the Fermi surface are at 300 K, without spin–orbit coupling. The plasma frequency is Drude's, unscreened. All electrons are taken to have one mean free path λ, which isn't calculated. Correlations that make electrons heavier are left out.", "The remaining notes are on the crystal's structure and ground state.", "r²SCAN puts the magnetic metals Cr, Fe and Co too low in energy beside many of their compounds, so one that has been made can seem unstable, most of all where that element is among its competing phases."], "caution": "Some of these results are doubtful; see the notes after them.", "values": {"plasma_frequency_eV": 0.77, "rms_fermi_velocity_1e5_m_per_s": 3.58, "resistivity_times_mean_free_path_1e-16_ohm_m2": 316, "lowest_plasma_frequency_eV": 0.76, "highest_plasma_frequency_eV": 0.79, "resistivity_times_mean_free_path_along_best_axis_1e-16_ohm_m2": 300, "resistivity_times_mean_free_path_along_worst_axis_1e-16_ohm_m2": 326}, "structure": {"cell": {"a": 13.457, "b": 9.558, "c": 9.553, "beta": 134.74}, "sites": [["Co", "4e", 0.25, 0.25, 0], ["Ir", "4f", 0.25, 0.25, 0.5], ["Bi", "4i", 0.1555, 0, 0.3166], ["Bi", "4i", 0.1615, 0, 0.9897], ["Bi", "8j", 0.0062, 0.3332, 0.665], ["Bi", "8j", 0.1668, 0.3411, 0.1614]], "relaxed_in": "r²SCAN+rVV10", "starting_structure": "a calculated one from the Alexandria database"}, "ground_state": {"method": "r²SCAN+rVV10", "program": "dft", "energy_above_hull_meV_per_atom": 65, "magnetic_order": "none"}, "notes_on_the_results": {"notes": ["The plasma frequency is 0.79 eV at 7° from the normal to the bc plane, 0.77 at 7° from c and 0.76 along b, with a root mean square of 0.77. On their own k-mesh, these sums have 0.049 states per eV and atom at the Fermi level.", "The resistivity times λ is 300 × 10⁻¹⁶ Ω m² at 14° from the normal to the bc plane, 324 at 14° from c and 326 along b, with a harmonic mean of 316.", "In this method it has few carriers, whose number rests on a slight overlap of the bands, so these figures are only rough.", "The remaining notes are on the crystal's structure and ground state.", "The ground state's bands, in r²SCAN+rVV10, touch or overlap only slightly, and that functional can close a real gap.", "Spin–orbit coupling takes the ground state's density of states at the Fermi level from 0.04 to 0.11 per eV per atom."]}, "run_times": {"this_property": ["r²SCAN+rVV10 single point with band energies, 21 runs (16 atoms, 105 k-points): from 15 s (bands at 57 k-points) to 3.7 min (bands at 994 k-points) on 16 vCPUs, summing to 36 min.", "BoltzTraP2, band interpolation and Boltzmann transport, 5 runs (16 atoms, 7 bands): from 3 s (57 irreducible k-points) to 50 s (2,796 irreducible k-points) on 4 vCPUs (AMD EPYC), summing to 69 s.", "BoltzTraP2, band interpolation and Boltzmann transport (16 atoms, 7 bands, 7,952 irreducible k-points): 2.3 min on 32 vCPUs (AMD EPYC).", "Together these used 11 vCPU-hours."]}}